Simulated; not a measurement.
{"formula": "Co2TiSn", "space_group": "Fm-3m", "property": "relaxed structure and ground state", "method": {"name": "PBE0", "program": "dft", "in_general": "The crystal is relaxed with density functional theory in a plane-wave PAW code, using PBE0, a hybrid functional with a quarter of exact exchange, with spin. DFT starts from a learned potential's guess (PET-MAD or PET-OMat) where that lies near the starting structure, and from the starting structure too where the guess goes far. A few collinear magnetic orders are tried wherever a moment survives, and the relaxation keeps the starting symmetry unless such an order lowers it. All this is at 0 K, for perfectly ordered crystals, without zero-point energy, spin–orbit coupling, a Hubbard U or long-range dispersion forces. Here r²SCAN relaxes each crystal first and searches its magnetic orders. PBE0 then relaxes it again on a coarser k-mesh, and its energy is corrected to the usual mesh by the change that r²SCAN shows between the two. In HSE06, where we tested it, that leaves an error of about 2 meV per atom in an insulator, and up to 20 in a metal. Where both functionals give a crystal no moments and a gap of over 0.15 eV, and r²SCAN shows that the coarser mesh displaces its structure, that is corrected in the same way.", "caveats": ["In a magnetic alloy or element, PBE0 has several states of the d orbitals, and one of lower symmetry may lie below this one. In our tests in HSE06 one did in four of eight such metals, by 0.04 to 0.21 eV per atom.", "The hcp Co that was compared keeps the crystal's symmetry. In our tests in HSE06, a state of its d orbitals with lower symmetry lay up to 0.11 eV per atom below that, though still above fcc Co."]}, "notes": ["In a magnetic alloy or element, PBE0 has several states of the d orbitals, and one of lower symmetry may lie below this one. In our tests in HSE06 one did in four of eight such metals, by 0.04 to 0.21 eV per atom.", "PBE0 began from r²SCAN's result, and ran on a coarser k-mesh. Its energy is corrected to the usual mesh by the change that r²SCAN shows between the two, which in a metal leaves it uncertain by 5 to 20 meV per atom.", "The hcp Co that was compared keeps the crystal's symmetry. In our tests in HSE06, a state of its d orbitals with lower symmetry lay up to 0.11 eV per atom below that, though still above fcc Co."], "values": {"volume_Å3_per_atom": 14.07, "density_g_per_cm3": 8.39, "band_gap_eV": 0.0, "magnetic_order": "ferrimagnetic", "net_spin_moment_μB_per_formula_unit": 2.0, "largest_atomic_spin_moment_μB": 1.54}, "structure": {"cell": {"a": 6.084}, "sites": [["Co", "8c", 0.25, 0.25, 0.25], ["Ti", "4a", 0, 0, 0], ["Sn", "4b", 0.5, 0.5, 0.5]], "relaxed_in": "PBE0", "starting_structure": "a measured one from the Crystallography Open Database", "before_relaxation": {"space_group": "Fm-3m", "cell": {"a": 6.076}, "sites": [["Co", "8c", 0.25, 0.25, 0.25], ["Ti", "4a", 0, 0, 0], ["Sn", "4b", 0.5, 0.5, 0.5]]}}, "measured": ["Measured at an unlisted temperature: a = 6.076 Å (Journal of Magnetism and Magnetic Materials 30, 374, 1983; COD 1525529). The relaxed volume is 0.4% larger."], "notes_on_the_results": {"notes": ["Relaxed Co₂TiSn: space group Fm-3m, 4 atoms in the primitive cell, 14.07 Å³ per atom, 8.39 g/cm³", "Neighbours: Co has 4 Ti at 2.63 Å, 4 Sn at 2.63 Å and 6 Co at 3.04 Å. Ti has 8 Co at 2.63 Å and 6 Sn at 3.04 Å. Sn has 8 Co at 2.63 Å and 6 Ti at 3.04 Å.", "Formation energy: −0.452 eV per atom, from ferromagnetic fcc Co (space group Fm-3m; PBE0 puts this form 130 meV per atom lower than hcp Co), ω-Ti (space group P6/mmm; PBE0 puts this form 12 meV per atom lower than hcp Ti) and grey Sn (space group Fd-3m).", "Magnetism: ferrimagnetic, with a net moment of 2.00 μB per formula unit (μ₀M = 0.414 T). The moments within atomic spheres, whose radii are about 0.4 of each atom's shortest bond and so grow with it, are Co 1.54, Ti −0.59 μB. This order is the lowest that a search in r²SCAN found from eight collinear starts. In r²SCAN itself, the best order with opposed spins lies 122 meV per Co above parallel spins.", "r²SCAN had relaxed the crystal to 13.88 Å³ per atom.", "Band gap (PBE0): none, so it is a metal."]}, "run_times": {"this_calculation": ["r²SCAN single point, 13 runs: from 3 s (4 atoms, 8×8×8 k-mesh, light settings) to 14 s (8 atoms, 768 k-points, spin-polarised) on 4 vCPUs (AMD EPYC), summing to 88 s.", "r²SCAN single point, 2 runs (spin-polarised): 11 s (8 atoms, 864 k-points) and 12 s (16 atoms, 384 k-points) on 16 vCPUs (AMD EPYC).", "r²SCAN relaxation (4 atoms, 9×9×9 k-mesh, spin-polarised, 4 steps): 8 s on 4 vCPUs (AMD EPYC).", "r²SCAN relaxation, 5 runs (spin-polarised): from 18 s (8 atoms, 392 k-points, 5 steps) to 54 s (16 atoms, 243 k-points, 6 steps) on 16 vCPUs, summing to 2.4 min.", "r²SCAN single point (4 atoms, 8×8×8 k-mesh, spin-polarised, light settings): 4 s on 4 vCPUs (AMD EPYC).", "PBE0 single point, 6 runs (spin-polarised): from 60 s (4 atoms, 432 k-points) to 16 min (8 atoms, 216 k-points) on 16 vCPUs, summing to 26 min.", "PBE0 relaxation, 2 runs (4 atoms, 432 k-points, spin-polarised, 4 steps): 5.2 to 6.4 min each on 16 vCPUs (Intel Xeon).", "Together these used 11 vCPU-hours."]}}